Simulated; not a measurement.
{"formula": "CaAuAs", "space_group": "P6_3/mmc", "property": "phonon spectrum", "method": {"name": "harmonic phonons by finite displacements in r²SCAN", "program": "The DFT code for the forces and phonopy 4.13 for the interpolation, with our own scripts for the force constants and sums", "known_error": "In our tests on crystals that r²SCAN makes metals without moments, the entropy at 298 K was typically 2% from the measured one and at worst 13% too low (13 crystals), the highest optical frequency at Γ, without any longitudinal shift, typically 4% and at worst 14% (14), and the zone's boundary wasn't tested."}, "notes": ["The force constants are from frozen waves at 4 distinct wavevectors, on a superlattice that is at least 8 Å across.", "The electrons are smeared by 0.15 eV, which weakens any anomaly that comes from the Fermi surface.", "On a superlattice under 10 Å across the displacements may be off by 5% or more, since it has few of the long waves on which they rest.", "The sums over the modes are given whether or not the crystal survives to each temperature, and leave out anharmonicity, thermal expansion and the electrons' part.", "The k-points can move a metal's low modes far: in our tests a denser mesh raised one by half in one metal, and made a large imaginary one real in another.", "An instability that the Fermi surface causes between the calculated wavevectors could be missed, as could a weak one to a uniform strain.", "The Debye temperature is that of a Debye spectrum with the same mean frequency, and can lie far from the usual one, which rests on the sound waves.", "The dispersion's lines are in the reciprocal axes of the conventional cell, and run from Γ up to the wave that doubles the primitive cell. A point with * is interpolated, which is least sure for the lowest branches, and can make a real mode imaginary. On a superlattice under 10 Å across, a low mode with * can be off by half or more, as one was in our test of HfVGe.", "The values leave out spin–orbit coupling."], "caution": "Some of these results are doubtful; see the notes after them.", "values": {"has_imaginary_modes": false, "highest_frequency_cm-1": 228, "optical_frequencies_at_gamma_cm-1": [21, 49, 49, 49, 97, 122, 122, 128, 128, 151, 171, 171, 172, 172, 228], "frequencies_at_zone_boundary_cm-1": {"A": [34, 34, 34, 34, 42, 42, 77, 77, 125, 125, 125, 125, 172, 172, 172, 172, 209, 209], "M": [43, 45, 47, 58, 73, 77, 87, 94, 124, 129, 139, 143, 158, 174, 206, 209, 213, 218], "L": [45, 45, 52, 52, 75, 75, 90, 90, 126, 126, 149, 149, 157, 157, 210, 210, 213, 213]}, "dispersion_cm-1": {"(ζ, 0, 0)": {"ζ = 0": [0, 0, 0, 21, 49, 49, 49, 97, 122, 122, 128, 128, 151, 171, 171, 172, 172, 228], "ζ = 1/8*": [20, 21, 32, 45, 48, 49, 58, 94, 123, 125, 126, 130, 149, 174, 175, 180, 180, 222], "ζ = 1/4*": [35, 37, 47, 48, 52, 72, 75, 87, 123, 126, 134, 144, 145, 181, 188, 194, 195, 211], "ζ = 3/8*": [42, 45, 46, 54, 65, 81, 84, 89, 123, 128, 140, 141, 162, 171, 201, 205, 208, 215], "ζ = 1/2": [43, 45, 47, 58, 73, 77, 87, 94, 124, 129, 139, 143, 158, 174, 206, 209, 213, 218]}, "(ζ, ζ, 0)": {"ζ = 0": [0, 0, 0, 21, 49, 49, 49, 97, 122, 122, 128, 128, 151, 171, 171, 172, 172, 228], "ζ = 1/6*": [42, 42, 48, 51, 54, 75, 81, 85, 127, 127, 136, 144, 148, 180, 190, 195, 202, 212], "ζ = 1/4*": [51, 51, 52, 52, 68, 79, 87, 91, 133, 139, 139, 140, 161, 161, 201, 204, 216, 221], "ζ = 1/3*": [53, 53, 53, 54, 74, 74, 93, 93, 138, 138, 138, 151, 155, 155, 205, 205, 220, 226], "ζ = 1/2": [43, 45, 47, 58, 73, 77, 87, 94, 124, 129, 139, 143, 158, 174, 206, 209, 213, 218]}, "(0, 0, ζ)": {"ζ = 0": [0, 0, 0, 21, 49, 49, 49, 97, 122, 122, 128, 128, 151, 171, 171, 172, 172, 228], "ζ = 1/8*": [9, 9, 16, 30, 48, 48, 49, 96, 122, 122, 127, 127, 157, 171, 171, 172, 172, 228], "ζ = 1/4*": [18, 18, 28, 45, 45, 48, 48, 92, 123, 123, 127, 127, 171, 171, 172, 172, 173, 226], "ζ = 3/8*": [27, 27, 36, 40, 40, 46, 64, 86, 124, 124, 126, 126, 171, 171, 172, 172, 192, 220], "ζ = 1/2": [34, 34, 34, 34, 42, 42, 77, 77, 125, 125, 125, 125, 172, 172, 172, 172, 209, 209]}}, "density_of_states": {"bin_width_cm-1": 20, "percent_of_modes": [0, 3, 22, 10, 10, 0, 15, 12, 6, 7, 14, 1]}, "mean_frequency_cm-1": 121, "mean_frequency_by_element_cm-1": {"Ca": 144, "Au": 73, "As": 145}, "debye_temperature_of_the_mean_frequency_K": 232, "widest_gap_cm-1": 25, "branch_groups": [{"branches": 8, "range_cm-1": [0, 97], "kinetic_energy_percent": {"Au": 66, "As": 30}}, {"branches": 10, "range_cm-1": [122, 228], "kinetic_energy_percent": {"Ca": 57, "As": 36}}], "zero_point_energy_meV_per_atom": 22.5, "vibrational_free_energy_meV_per_atom": {"50 K": 21, "100 K": 14, "200 K": -13, "298 K": -52, "600 K": -214, "1000 K": -490}, "vibrational_entropy_J_per_K_mol_atoms": {"50 K": 7.5, "100 K": 18.2, "200 K": 33.0, "298 K": 42.5, "600 K": 59.6, "1000 K": 72.3}, "isochoric_heat_capacity_J_per_K_mol_atoms": {"50 K": 11.5, "100 K": 19.0, "200 K": 23.1, "298 K": 24.1, "600 K": 24.7, "1000 K": 24.9}, "isochoric_specific_heat_at_298_K_J_per_g_K": 0.232, "mean_on_site_force_constant_N_per_m": {"Ca": 51, "Au": 85, "As": 112}, "rms_displacement_along_one_axis_at_298_K_Å": {"Ca": 0.11, "Au": 0.113, "As": 0.111}, "rms_displacement_along_one_axis_at_0_K_Å": {"Ca": 0.056, "Au": 0.039, "As": 0.046}, "rms_displacement_by_axis_at_298_K_Å": {"Ca": {"c": 0.1, "perpendicular to c": 0.115}, "Au": {"c": 0.128, "perpendicular to c": 0.105}, "As": {"c": 0.141, "perpendicular to c": 0.092}}}, "structure": {"cell": {"a": 4.411, "c": 7.968}, "sites": [["Ca", "2a", 0, 0, 0], ["Au", "2c", "1/3", "2/3", 0.25], ["As", "2d", "1/3", "2/3", 0.75]], "relaxed_in": "r²SCAN", "starting_structure": "a calculated one from the Alexandria database"}, "ground_state": {"method": "r²SCAN", "program": "dft", "energy_above_hull_meV_per_atom": 0, "magnetic_order": "none"}, "notes_on_the_results": {"notes": ["The zone's boundary is listed only where a wave doubles the cell. The softest mode there has 69% of its kinetic energy on Au and 23% on As, and moves the atoms mostly perpendicular to c.", "It's calculated as a metal, without LO–TO splitting, so if the real crystal has a gap, the top of each band of modes may be too low.", "The remaining notes are on the crystal's structure and ground state.", "The crystal's relaxation began in space group P6_3mc with 6 atoms in the primitive cell, and ended within 0.03 Å of the higher symmetry of space group P6_3/mmc."]}, "run_times": {"this_property": ["r²SCAN single point (6 atoms, 1,152 k-points): 24 s on 4 vCPUs (AMD EPYC).", "r²SCAN single point, 15 runs: from 24 s (6 atoms, 1,152 k-points) to 86 s (12 atoms, 576 k-points) on 16 vCPUs (AMD EPYC), summing to 12 min.", "phonopy, phonon spectrum and thermal properties from given force constants (6 atoms): 1 s on 4 vCPUs (AMD EPYC).", "phonopy, phonon density of states from given force constants (6 atoms): 1 s on 4 vCPUs (AMD EPYC).", "phonopy, phonon dispersion from given force constants (6 atoms): 2 s on 4 vCPUs (AMD EPYC).", "Together these used 3.3 vCPU-hours."]}}